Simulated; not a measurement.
{"formula": "Ba3Sc2F12", "space_group": "P4/mbm", "property": "refractive index and optical absorption", "method": {"name": "r²SCAN by independent particles, moved to HSE06's gap, without excitons, local fields, phonons or spin–orbit coupling", "program": "dft", "known_error": "In our tests on 54 crystals with direct gaps over 1.2 eV, it missed the refractive index measured below the gap by 3% on average, while Abbe numbers were about a quarter too high, and absorption near the edge was often only half the measured."}, "notes": ["The onsets rest on HSE06's gap, which is too narrow in such halides, and leave out excitons, which lower a real edge and so take back part of that error. In our tests on five, that gap lay from 1.5 eV under the measured edge of absorption to 0.3 above it.", "The remaining notes are on the crystal's structure and ground state.", "The gap of a halide in r²SCAN is typically 25 to 35% too narrow, by our tests."], "values": {"refractive_index_at_long_wavelengths": 1.55, "electronic_permittivity": 2.39, "refractive_index_at_589_nm": 1.56, "refractive_index_at_589_nm_by_polarisation": {"across c": 1.55, "along c": 1.56}, "birefringence_at_long_wavelengths": 0.007, "birefringence_at_589_nm": 0.008, "abbe_number": 91, "onset_of_direct_absorption_at_1_per_μm_eV": 8.76, "onset_above_band_gap_eV": 0.15, "onset_of_direct_absorption_at_10_per_μm_eV": 9.42, "direct_absorption_at_589_nm_per_μm": 0, "efficiency_of_an_ideal_solar_cell_0.5_μm_thick_by_direct_absorption_percent": 0.0}, "structure": {"cell": {"a": 9.49, "c": 5.575}, "sites": [["Ba", "2a", 0, 0, 0], ["Ba", "4h", 0.1792, 0.6792, 0.5], ["Sc", "4g", 0.3681, 0.8681, 0], ["F", "4f", 0, 0.5, 0.2177], ["F", "4g", 0.2124, 0.7124, 0], ["F", "16l", 0.0567, 0.2298, 0.2527]], "relaxed_in": "r²SCAN", "starting_structure": "a calculated one from the Materials Cloud three-dimensional crystals database, as copied in the data set Massive Atomic Diversity"}, "ground_state": {"method": "r²SCAN", "program": "dft", "energy_above_hull_meV_per_atom": 0, "magnetic_order": "none"}, "notes_on_the_results": {"notes": ["Every transition is moved up by 1.76 eV, which makes the least direct gap 8.61 eV, as in HSE06. That is also its band gap.", "The transition across r²SCAN's least direct gap, at Γ, is forbidden or nearly so: its Kane energy 2|p|²/m is under 0.01 eV. The first transition at that point whose mean Kane energy is 1 eV or more lies 0.83 eV higher.", "The polarisations' onsets lie close together: their spread, from where one reaches 1 per μm to where all do, is 0.04 eV.", "Up to 16 eV, the mean ε₂, smoothed, has peaks of 2.3 at 10.9 eV and 3.4 at 12.3 eV."]}, "run_times": {"this_property": ["HSE06 single point (34 atoms, 12 k-points): 19 s on 16 vCPUs (AMD EPYC).", "r²SCAN single point with independent-particle optics, 2 runs (34 atoms, 45 k-points): 37 s (1 k-point for the optics, 128 empty bands) and 12 min (171 empty bands) on 4 vCPUs (AMD EPYC).", "Together these used 56 vCPU-minutes."]}}